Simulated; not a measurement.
{"formula": "BiInV2O8", "space_group": "P-3m1", "property": "large polarons", "method": {"name": "r²SCAN, by Fröhlich's model and Feynman's solution of it, from the band masses, the Born charges and the vibrations at Γ", "program": "dft", "known_error": "In our tests on six simple semiconductors and halides, the electrons' coupling lay within 20% of the value that follows from measurements in five (listed by Devreese, arXiv:cond-mat/0004497) and was half of it in CuCl (whose measured phonon we took from memory), and holes, edges of d or f bands and compounds of Pb, Bi or Po weren't tested."}, "notes": ["Spin–orbit coupling is left out. Where an edge is made of the levels of Bi or In, other than s levels, it can change that carrier's mass severalfold, and the other values change with the mass.", "Masses are in electron masses, at the polar phonons' energy from each band edge, and α is the Fröhlich coupling. The model leaves out short-range forces, which can trap a carrier whatever its α.", "The remaining notes are on the crystal's structure and ground state.", "With spin–orbit coupling a gap in r²SCAN is usually too narrow, so it needn't be nearer the real one than the gap without."], "caution": "Some of these results are doubtful; see the notes after them.", "values": {"electron_frohlich_coupling": null, "electron_polaron_binding_meV": null, "electron_polaron_mass_m_e": null, "hole_frohlich_coupling": null, "hole_polaron_binding_meV": null, "hole_polaron_mass_m_e": null, "mean_longitudinal_polar_phonon_meV": null}, "structure": {"cell": {"a": 5.658, "c": 6.529}, "sites": [["Bi", "1a", 0, 0, 0], ["In", "1b", 0, 0, 0.5], ["V", "2d", "1/3", "2/3", 0.2037], ["O", "2d", "1/3", "2/3", 0.9563], ["O", "6i", 0.1618, 0.8382, 0.278]], "relaxed_in": "r²SCAN", "starting_structure": "a calculated one from the Alexandria database"}, "ground_state": {"method": "r²SCAN", "program": "dft", "energy_above_hull_meV_per_atom": 87, "magnetic_order": "none"}, "notes_on_the_results": {"notes": ["A vibration at Γ is imaginary, at 53i cm⁻¹, so the crystal would distort. That vibration's kinetic energy is 48% O, 35% Bi and 14% In.", "ε∞ is 4.17. What follows is for the undistorted crystal, and leaves out any vibration that stays imaginary with the long wave's own field. By the others, 1/ε∞ − 1/ε₀, as a mean over directions, is 0.189. The longitudinal polar modes that screen most lie between 20 and 113 meV. One mean stands for them only roughly. Of all this, only ε∞ counts as a value.", "Electrons, at Γ: the conductivity mass is 2.3, and α uses ⟨√m⟩² = 3.0, over 2 bands. Summed over the polar modes, α is 5.81, and with a mean phonon of 49 meV the length √(ħ/2mω) is 5.1 Å. The polaron is bound by 316 meV, and its mass is 55. With the band's anisotropy, the coupling is taken to add to the polaron's mass as α = 7.64 would in a round band. The bands' mixing, which is left out, would make the polaron heavier. By direction and band, the masses run from about 1.2 to 28 or more, so one mass stands for them only roughly. The polaron's binding and mass are unsure, since so strongly coupled a carrier may well trap itself and hop, which a large polaron's model doesn't describe. None of these numbers for the electrons counts as a value, since the crystal would distort.", "Holes, at H: the conductivity mass is 2.1, and α uses ⟨√m⟩² = 2.6. Summed over the polar modes, α is 5.06, and with a mean phonon of 53 meV the length √(ħ/2mω) is 5.3 Å. The polaron is bound by 290 meV, and its mass is 22. With the band's anisotropy, the coupling is taken to add to the polaron's mass as α = 6.63 would in a round band. By direction and band, the masses run from about 0.98 to 5.5 or more, so one mass stands for them only roughly. The polaron's mass is unsure, since at so strong a coupling it rises steeply with any error in α, and the carrier may trap itself. None of these numbers for the holes counts as a value, since the crystal would distort.", "The remaining notes are on the crystal's structure and ground state.", "Without spin–orbit coupling, a wide gap in r²SCAN of an oxide of Bi is typically within about 10% of the measured edge of absorption."]}, "run_times": {"this_property": ["r²SCAN DFPT Γ-point phonons, permittivity and Born charges with their ground state (12 atoms, 4×4×4 k-mesh, further k-points of its own for the field's response): 24 s on 16 vCPUs (Intel Xeon).", "r²SCAN single point with band energies, 2 runs (12 atoms, 4×4×4 k-mesh): 17 s (bands at 56 k-points) and 25 s (bands at 70 k-points) on 4 vCPUs (Intel Xeon).", "Together these used 9.2 vCPU-minutes."]}}